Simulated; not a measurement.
{"formula": "Ca2CuAuN", "space_group": "P4/mmm", "property": "relaxed structure and formation energy", "method": {"name": "r²SCAN", "program": "dft", "known_error": "On compounds other than oxides and halides in our tests, it missed measured formation enthalpies by 0.06 eV per atom and volumes by 1.6% on average. Its competing phases and elements may have used any of our builds. Put on one zero, their energies agreed within 0.13 meV per atom in nine of ten, but about one magnetic run in fifty ended in another state."}, "notes": ["A learned potential took the relaxation's first steps, and DFT finished it. No distortion of lower symmetry was looked for, except any that an order of spins or orbitals brings, so the crystal may be unstable against one.", "The values with spin–orbit coupling rest on a further run, with no atom moved. All the others leave it out.", "The hull is built from a list of measured and predicted phases of these elements, in the same method. Most of those were relaxed by a learned potential and then loosely by DFT, which in a few left the potential's cell as it was.", "In our tests the cohesive energies of 22 transition metals missed by 0.4 eV per atom on average, and a compound carries its elements' errors in proportion.", "The states at the Fermi level are averaged over about 0.1 eV.", "The formation energy is relative to fcc Ca, fcc Cu, fcc Au and N₂ molecules.", "Our list of phases has no other structure of this formula, so none was compared."], "structure": {"cell": {"a": 4.951, "c": 3.74}, "sites": [["Ca", "2e", 0, 0.5, 0.5], ["Cu", "1a", 0, 0, 0], ["Au", "1c", 0.5, 0.5, 0], ["N", "1b", 0, 0, 0.5]], "relaxed_in": "r²SCAN", "before_relaxation": {"source": "a calculated one from the Alexandria database", "space_group": "P4/mmm", "cell": {"a": 4.987, "c": 3.782}, "sites": [["Ca", "2e", 0, 0.5, 0.5], ["Cu", "1a", 0, 0, 0], ["Au", "1c", 0.5, 0.5, 0], ["N", "1b", 0, 0, 0.5]]}}, "values": {"formation_energy_eV_per_atom": -0.674, "energy_above_hull_meV_per_atom": 62, "cohesive_energy_eV_per_atom": 3.93, "band_gap_eV": 0.0, "states_at_fermi_level_per_eV_per_atom": 0.42, "unenhanced_sommerfeld_coefficient_mJ_per_K2_per_mol_of_atoms": 0.99, "density_g_per_cm3": 6.42, "volume_Å3_per_atom": 18.33, "magnetic_order": "none", "formation_energy_with_spin_orbit_eV_per_atom": -0.676, "band_gap_with_spin_orbit_eV": 0.0, "states_at_fermi_level_with_spin_orbit_per_eV_per_atom": 0.38, "dimensions_of_bonding": 3, "is_polar": false, "nearest_neighbours_Å": {"Cu–N": 1.87, "Ca–N": 2.48, "Ca–Au": 3.1}, "neighbours": {"Ca": "2 N at 2.48 Å (180° apart), 4 Cu at 3.10 Å and 4 Au at 3.10 Å", "Cu": "2 N at 1.87 Å (180° apart), 8 Ca at 3.10 Å and 4 Au at 3.50 Å", "Au": "8 Ca at 3.10 Å and 4 Cu at 3.50 Å", "N": "2 Cu at 1.87 Å (180° apart) and 4 Ca at 2.48 Å [NCu₂Ca₄ octahedron]"}, "shortest_distances_of_other_pairs_Å": {"Ca–Ca": 3.5, "Cu–Cu": 3.74, "Au–Au": 3.74}, "lowest_mixture_of_other_formulas": [{"formula": "Ca2AuN", "space_group": "Cmcm", "share_of_atoms": 0.8, "formation_energy_eV_per_atom": -0.92, "structure_is_from": "the Materials Project"}, {"formula": "Cu", "share_of_atoms": 0.2}], "energy_above_that_mixture_meV_per_atom": 62}, "notes_on_the_results": {"notes": ["No lower state came from starting with parallel spins. The first, coarse run had moments, which died in the relaxation."]}, "run_times": {"relaxation_and_ground_state": ["The learned potential PET-MAD, first guess at the structure, which DFT may not use (5 atoms): 12 s on 4 vCPUs (AMD EPYC).", "r²SCAN single point, 5 runs (5 atoms): from 6 s (350 k-points, light settings) to 10 s (882 k-points) on 4 vCPUs (Intel Xeon), summing to 42 s.", "r²SCAN relaxation, 2 runs (5 atoms, 432 k-points, spin-polarised, 4 steps): 20 to 22 s each on 4 vCPUs (Intel Xeon).", "r²SCAN single point with band energies (5 atoms, 448 k-points, bands at 228 k-points): 12 s on 4 vCPUs (Intel Xeon).", "r²SCAN single point with density of states (5 atoms, 250 k-points, 2,000-point k-mesh for the density of states): 15 s on 4 vCPUs (Intel Xeon).", "r²SCAN+SOC single point with density of states (5 atoms, 250 k-points, 2,000-point k-mesh for the density of states): 18 s on 16 vCPUs (Intel Xeon).", "Together these used 13 vCPU-minutes."]}}